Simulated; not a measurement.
{"formula": "NiGaAl", "space_group": "Pnma", "property": "Bader charges", "method": {"name": "r²SCAN, with Bader's analysis of the density", "program": "our DFT code", "known_error": "In our tests on over 100 crystals, our DFT code's and VASP's mean charges of an element differed by 0.01 e in the median, and by about 0.3 e at most, in perchlorates, where our DFT code's match a calculation with all the electrons."}, "notes": ["A Bader charge is not an oxidation state: in a salt it's usually smaller, and in an alloy it also counts how the atoms share the space.", "Our own script averages the atoms' charges, and gives any maximum of the density on a bond between two like atoms of a non-metal or metalloid to those atoms.", "Electrons between the atoms, as in an electride, count as an atom's unless the density has a maximum there."], "values": {"mean_charges_e": {"Ni": -1.56, "Ga": -0.14, "Al": 1.7}, "mean_basin_volumes_Å3": {"Ni": 17.9, "Ga": 17.6, "Al": 8.4}}, "structure": {"cell": {"a": 7.765, "b": 3.989, "c": 5.67}, "sites": [["Ni", "4c", 0.1142, 0.25, 0.0033], ["Ga", "4c", 0.37, 0.25, 0.2402], ["Al", "4c", 0.3663, 0.25, 0.7565]], "relaxed_in": "r²SCAN", "starting_structure": "a calculated one from the Alexandria database"}, "ground_state": {"method": "r²SCAN", "program": "our DFT code", "energy_above_hull_meV_per_atom": 62, "magnetic_order": "none"}, "run_times": {"this_property": ["Our DFT code, r²SCAN single point with Bader charges (12 atoms, 500 k-points): 90 s on 4 vCPUs (AMD EPYC)."]}}